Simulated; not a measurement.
{"formula": "GeS", "space_group": "Pnma", "property": "relaxed structure and ground state", "method": {"name": "AM05", "program": "VASP 6.6.1", "in_general": "The crystal is relaxed with density functional theory in VASP, a plane-wave PAW code, using AM05, a GGA functional, with spin. DFT starts from a learned potential's guess (PET-MAD or PET-OMat) where that lies near the starting structure, and from the starting structure too where the guess goes far. A few collinear magnetic orders are tried wherever a moment survives, and the relaxation keeps the starting symmetry unless such an order lowers it. All this is at 0 K, for perfectly ordered crystals, without zero-point energy, spin–orbit coupling, a Hubbard U or long-range dispersion forces. VASP gives the energies, forces and stresses, and our own optimiser moves the atoms and the cell, with the stress corrected for the finite cutoff."}, "structure": {"cell": {"a": 10.354, "b": 3.648, "c": 4.228}, "sites": [["Ge", "4c", 0.1203, 0.25, 0.1227], ["S", "4c", 0.3508, 0.25, 1]], "relaxed_in": "AM05", "starting_structure": "a measured one from the Crystallography Open Database", "before_relaxation": {"space_group": "Pnma", "cell": {"a": 10.47, "b": 3.641, "c": 4.297}, "sites": [["Ge", "4c", 0.122, 0.25, 0.127], ["S", "4c", 0.3491, 0.25, 0.9989]]}}, "values": {"volume_Å3_per_atom": 19.96, "density_g_per_cm3": 4.35, "band_gap_eV": 0.94, "least_direct_gap_eV": 1.05, "magnetic_order": "none"}, "measured": ["Measured at an unlisted temperature: a = 10.470 Å, b = 3.641 Å and c = 4.297 Å (Bissert and Hesse, Acta Crystallographica B 34, 1322, 1978; COD 2107064). The relaxed volume is 2.5% smaller. In the measured cell, the relaxed fractional coordinates put every atom within 0.03 Å of its measured place."], "notes_on_the_results": {"notes": ["Relaxed GeS: space group Pnma, 8 atoms in the primitive cell, 19.96 Å³ per atom, 4.35 g/cm³", "Neighbours: Ge has 3 S at 2.44 Å [GeS₃ trigonal pyramid]. S has 3 Ge at 2.44 Å. The shortest Ge–Ge distance is 3.26 Å.", "The strongest bonds, judged by their lengths, form layers, and the shortest contact between those is Ge–S at 3.21 Å.", "Elemental S couldn't be calculated in AM05, so there is no formation energy.", "Magnetism: no moments survive from a start with parallel spins.", "Band gap (AM05): 0.94 eV, indirect, from a point near k = (0.02, 0.01, 0.31) to Γ. The least direct gap is 1.05 eV, at Γ. Here k is in the reciprocal axes of the conventional cell."]}, "run_times": {"this_calculation": ["VASP, AM05 single point (8 atoms, 24 k-points, spin-polarised, light settings): 30 s on 16 vCPUs (AMD EPYC).", "The learned potential PET-OMat, finite-difference Hessian to precondition DFT's relaxation, 3 runs (8 atoms): 9 to 10 s each on 4 vCPUs (AMD EPYC), summing to 28 s.", "VASP, AM05 relaxation, 3 runs (8 atoms): from 61 s (120 k-points, 3 steps) to 96 s (60 k-points, 6 steps) on 16 vCPUs (AMD EPYC), summing to 4.0 min.", "VASP, AM05 single point with band energies (8 atoms, 60 k-points, bands at 143 k-points): 79 s on 16 vCPUs (AMD EPYC).", "Together these used 94 vCPU-minutes."]}}